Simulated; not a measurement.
{"property": "how strain changes a point defect's energies", "host": "B2 RuAl", "formula": "RuAl", "defect": "Sb on a site of Al", "symbol": "Sb_Al", "method": "Plane-wave PAW DFT, in a supercell of 128 sites with 6×6×6 k-points, Methfessel–Paxton smearing of 0.2 eV and the defect's own symmetry, at 0 K and without vibrations, dispersion or spin–orbit coupling. It started on that site and was rattled and relaxed, and no other site was searched. PBEsol relaxed the atoms to 0.005 eV/Å without strain, and to 0.01 at each strain of the series. r²SCAN and RPBE each moved the atoms again, without strain. Each method has its own lattice and elastic constants, and its cutoff's middle is 390 eV in PBEsol, 450 eV in r²SCAN and 390 eV in RPBE. Each relaxed cell was searched for lower electronic states of that symmetry. A strained one starts from the unstrained structure and magnetic order, so another form may come lower under strain. Dipoles come from the stress less the perfect supercell's, averaged over the defect's own symmetry.", "known_error": "On about 4×4×4 k-points the main method (PBEsol, or RPBE in Fe, Co and Ni) missed 63 measured volumes of solutes and vacancies in elemental metals by just over 25% of their mean size on average, with every clear sign right, which narrowly fails a mark that was set beforehand. It was worst in iron and for both vacancies that were checked, whose contractions came out about twice the measured ones. No compound was checked. The series' departures from straight lines depend on the k-mesh, and are unsure.", "definitions": "Strain and stress are positive in tension. The conventional cell's a lies along x and its b in the plane of x and y, and tensors are listed as xx, yy, zz, yz, xz and xy. The elastic dipole is minus the formation energy's slope in the strain, with the atoms' chemical potentials fixed. The relaxation volume is that energy's slope in the pressure, where 1 Å³ is 6.24 meV/GPa. It's the crystal's change of volume at a fixed number of sites. An atom's listed neighbours are only its nearest, and may leave out bonds that are over about a tenth longer. Under biaxial strain the crystal is a film on the named plane with a free face, and under uniaxial stress a bar along the named direction with free sides, both by linear elasticity.", "notes": [], "host_crystal": {"space_group": "Pm-3m", "a_b_c_Å": {"PBEsol": [2.976, 2.976, 2.976], "r²SCAN": [2.983, 2.983, 2.983], "RPBE": [3.021, 3.021, 3.021]}, "volume_per_atom_Å3": {"PBEsol": 13.18, "r²SCAN": 13.27, "RPBE": 13.79}, "bulk_modulus_GPa": {"PBEsol": 219, "r²SCAN": 221, "RPBE": 194}, "elastic_constants_in_PBEsol_GPa": {"C11": 337, "C12": 160, "C44": 136}}, "structure_in_PBEsol": {"point_group_within_0.04_Å": "m-3m", "in_words": "One Sb has 8 Ru at 2.61 Å, and lies on a site of Al, which in the perfect crystal has 8 neighbours at a mean 2.58 Å.", "nearest_atoms_Å": ["Sb 0.00 0.00 0.00", "Ru -1.50 -1.50 -1.50", "Ru -1.50 -1.50 1.50", "Ru 1.50 -1.50 -1.50", "Ru 1.50 -1.50 1.50", "Ru -1.50 1.50 -1.50", "Ru 1.50 1.50 -1.50", "Ru -1.50 1.50 1.50", "Ru 1.50 1.50 1.50"]}, "Bader_charges_and_volumes_in_PBEsol": "Sb +0.46 e and 14.7 Å³; the perfect host's Al +1.95 e and 5.3 Å³; the perfect host's Ru -1.95 e and 21.1 Å³", "elastic_dipole_eV": {"PBEsol": [8.3, 8.3, 8.3, 0.0, 0.0, 0.0], "r²SCAN": [8.5, 8.5, 8.5, 0.0, 0.0, 0.0], "RPBE": [7.8, 7.8, 7.8, 0.0, 0.0, 0.0]}, "relaxation_volume_Å3": {"PBEsol": 6.0, "r²SCAN": 6.2, "RPBE": 6.4}, "slopes_of_the_formation_energy": {"meV_per_%_of_biaxial_strain": {"(0 0 1)": {"PBEsol": -87, "r²SCAN": -91, "RPBE": -83}}, "meV_per_%_of_strain_under_uniaxial_stress": {"[1 0 0]": {"PBEsol": -29, "r²SCAN": -31, "RPBE": -28}}}, "agreement_of_the_methods": "Each of the defect's volumes and slopes has 3 methods. Of the 3 that aren't close to zero, they agree on every sign, and their range is a median 10% of the largest size.", "series_in_PBEsol": {"hydrostatic_pressure": {"volume_change_%": [-1.5, 0.0, 1.5], "pressure_GPa": [3.41, 0.0, -3.17], "defect": {"change_in_formation_energy_meV": [127, 0, -120], "mean_distance_from_Sb_to_its_8_nearest_Ru_Å": [2.594, 2.606, 2.617]}}, "biaxial_strain_on_(0 0 1)": {"strain_%": [-2.0, -1.0, 0.0, 1.0, 2.0], "stress_GPa": [-7.35, -3.56, 0.0, 3.35, 6.53], "volume_change_per_unit_strain": 1.05, "defect": {"change_in_formation_energy_meV": [207, 95, 0, -78, -140], "mean_distance_from_Sb_to_its_8_nearest_Ru_Å": [2.59, 2.598, 2.606, 2.613, 2.622]}}, "uniaxial_stress_along_[1 0 0]": {"strain_%": [-1.0, 0.0, 1.0], "stress_GPa": [-2.4, 0.0, 2.28], "volume_change_per_unit_strain": 0.36, "defect": {"change_in_formation_energy_meV": [33, 0, -26], "mean_distance_from_Sb_to_its_8_nearest_Ru_Å": [2.603, 2.606, 2.608]}}}, "run_times": ["PBEsol relaxation, in the DFT code (128 atoms): 23 s on 32 vCPUs (AMD EPYC).", "PBEsol relaxation and search for lower states of the perfect supercell, in the DFT code (128 atoms): 69 s on 32 vCPUs (AMD EPYC).", "PBEsol relaxation and search for lower states, in the DFT code (128 atoms): 213 s on 32 vCPUs (AMD EPYC).", "PBEsol relaxations and searches for lower states under strain of the perfect supercell, in the DFT code, 3 runs (128 atoms): 167 to 805 s each on 32 vCPUs (AMD EPYC).", "PBEsol relaxations and searches for lower states under strain, in the DFT code, 3 runs (128 atoms): 528 to 1,279 s each on 32 vCPUs (AMD EPYC).", "r²SCAN relaxation and search for lower states of the perfect supercell, in the DFT code (128 atoms): 114 s on 32 vCPUs (AMD EPYC).", "r²SCAN relaxation and search for lower states, in the DFT code (128 atoms): 908 s on 32 vCPUs (Intel Xeon).", "RPBE relaxation and search for lower states of the perfect supercell, in the DFT code (128 atoms): 80 s on 32 vCPUs (AMD EPYC).", "RPBE relaxation and search for lower states, in the DFT code (128 atoms): 289 s on 32 vCPUs (Intel Xeon)."]}